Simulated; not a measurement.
{"formula": "SrVRh2", "space_group": "P4/mmm", "property": "magnetocrystalline anisotropy and orbital moments", "method": {"name": "r²SCAN with spin–orbit coupling, in the projected form, by second variation, summed by tetrahedra", "program": "dft", "known_error": "On 20 ferromagnetic metals in our tests, given their measured structures and orders, it had the measured easy direction for 16 and the anisotropy constant within a factor of two for 10, but another order can reverse its sign. r²SCAN has no unique form for spins that can tilt. On 60 random magnets with small cells, in the DFT code but with smearing, older PAW data and coarser k-meshes, the spin–orbit part in its multicollinear form, which we trust less, differed from the projected form's by a median of 21%, and had the other sign for 6. In the projected form, second variation came within 10% of self-consistent runs for 56 of the 58 of those that had both."}, "notes": ["The anisotropy is for 0 K, and includes the dipolar energy. We haven't tested the orbital moments against measurements.", "The remaining notes are on the crystal's structure and ground state.", "r²SCAN can give a metal moments that are too large, or that the real one lacks, and can choose the wrong order."], "caution": "Some of these results are doubtful; see the notes after them.", "structure": {"cell": {"a": 3.075, "c": 7.503}, "sites": [["Sr", "1a", 0, 0, 0], ["V", "1b", 0, 0, 0.5], ["Rh", "2h", 0.5, 0.5, 0.3149]], "relaxed_in": "r²SCAN", "starting_structure": "a calculated one from the Alexandria database"}, "values": {"anisotropy_constant_MJ_per_m3": 0.011, "anisotropy_energy_meV_per_magnetic_atom": 0.005, "easy_axis": "c", "direction_is_clear_of_the_k_point_error": false, "spin_magnetisation_T": 0.12, "orbital_moments_μB": {"spins along c": {"Sr": -0.001, "V": -0.022, "Rh": 0.011}, "spins along a": {"Sr": -0.002, "V": 0.012, "Rh": 0.003}}}, "ground_state": {"method": "r²SCAN", "program": "dft", "energy_above_hull_meV_per_atom": 149, "magnetic_order": "ferromagnetic", "kind_of_order_is_decided_in_this_method": false}, "notes_on_the_results": {"notes": ["Spin–orbit coupling is added to the collinear state by second variation. In r²SCAN the spin moments within atomic spheres are V 0.63, Rh −0.04 μB.", "The easy axis comes out as c. Spins at right angles to it, along a, cost 0.0050 meV per magnetic atom more, so K = 0.0114 MJ/m³, to within about 0.0224 from the k-points and how they are summed. K is too near its error, so which direction is easier isn't settled.", "In meV per magnetic atom, the energy along a less that along c is made of +0.0094 from spin–orbit coupling in second variation with smearing, −0.0015 from removing the smearing and −0.0028 from the dipolar fields between the atoms (without a sample's shape). Half the change in each element's spin–orbit energy is Sr −0.0090, V +0.0338, Rh −0.0153. That splits what two elements cause together equally between them, and would add up to the first part if second order were exact.", "Orbital moments are means over a site's atoms, projected on orthogonalised (Löwdin) atomic orbitals, in second variation, and positive where parallel to the atom's spin.", "The anisotropy field 2|K|/M would be 0.239 T and the hardness 1.00, but no field, magnetic hardness or energy product is given as a value, since K's sign isn't settled.", "The elements' parts nearly cancel, so second variation may be far off a self-consistent result.", "The dipolar part is summed over the spin density of the run without spin–orbit coupling. It leaves out each atom's field on itself, taking an atom to be all the points that lie nearest to it. With touching spheres as the atoms, it would be −0.0026 meV per magnetic atom, in place of −0.0028.", "In its projected form, r²SCAN sees the spin density only along the direction that is being tested, so a tilt of the spins away from that direction has no exchange field.", "The finest k-mesh has 4,608 points. The directions' energies are summed on it by tetrahedra, which have no smearing but converge more slowly with the k-mesh. The density, the spin and orbital moments and the elements' shares have a Gaussian smearing of 0.1 eV. The PAW data and the cutoff, of 495 eV, are the defaults of the DFT code.", "The remaining notes are on the crystal's structure and ground state.", "The magnetic order is undecided, since the lowest states are too close to rank with confidence."]}, "run_times": {"this_property": ["r²SCAN single point (4 atoms, 576 k-points, spin-polarised): 11 s on 4 vCPUs (Intel Xeon).", "NumPy and SciPy, dipolar sum over the spin density: 1 s on 4 vCPUs (Intel Xeon).", "r²SCAN single point with force-theorem magnetic anisotropy, continued from the converged state (4 atoms, 576 k-points, 4,608-point k-mesh for the non-self-consistent bands, spin-polarised): 58 s on 4 vCPUs (Intel Xeon).", "Together these used 4.7 vCPU-minutes."]}}